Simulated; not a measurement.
{"formula": "SrNiSi3", "space_group": "I4mm", "property": "Bader charges", "method": {"name": "r²SCAN, with Bader's analysis of the density", "program": "our DFT code", "known_error": "In our tests on over 100 crystals, our DFT code's and VASP's mean charges of an element differed by 0.01 e in the median, and by about 0.3 e at most, in perchlorates, where our DFT code's match a calculation with all the electrons."}, "notes": ["Sites are numbered by element in the order of the structure's list, and are given only where an element's atoms differ by 0.05 e or more.", "A Bader charge is not an oxidation state: in a salt it's usually smaller, and in an alloy it also counts how the atoms share the space.", "Our own script averages the atoms' charges, and gives any maximum of the density on a bond between two like atoms of a non-metal or metalloid to those atoms.", "Electrons between the atoms, as in an electride, count as an atom's unless the density has a maximum there."], "structure": {"cell": {"a": 4.175, "c": 9.765}, "sites": [["Sr", "2a", 0, 0, 0], ["Ni", "2a", 0, 0, 0.3543], ["Si", "2a", 0, 0, 0.5969], ["Si", "4b", 0, 0.5, 0.2492]], "relaxed_in": "r²SCAN", "starting_structure": "a calculated one from the Materials Project"}, "values": {"mean_charges_e": {"Sr": 1.33, "Ni": -0.73, "Si": -0.2}, "charges_of_unlike_sites_e": {"Si1": -0.46, "Si2": -0.07}, "mean_basin_volumes_Å3": {"Sr": 16.5, "Ni": 15.6, "Si": 17.7}}, "ground_state": {"method": "r²SCAN", "program": "our DFT code", "energy_above_hull_meV_per_atom": 15, "magnetic_order": "none"}, "run_times": {"this_property": ["Our DFT code, r²SCAN single point with Bader charges (5 atoms, 1,125 k-points): 15 s on 4 vCPUs (AMD EPYC)."]}}